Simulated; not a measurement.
{"formula": "Ba4AlSn3", "space_group": "Pmm2", "property": "relaxed structure and formation energy", "method": {"name": "r²SCAN", "program": "dft", "known_error": "On alloys and other crystals with few anions or none in our tests, it missed measured formation enthalpies by 0.05 eV per atom and volumes by 1.5% on average. Its competing phases and elements may have used any of our builds. Put on one zero, their energies agreed within 0.13 meV per atom in nine of ten, but about one magnetic run in fifty ended in another state."}, "notes": ["A learned potential took the relaxation's first steps, and DFT finished it. No distortion of lower symmetry was looked for, except any that an order of spins or orbitals brings, so the crystal may be unstable against one.", "The values with spin–orbit coupling rest on a further run, with no atom moved and the spins started along c. All the others leave it out.", "The hull is built from a list of measured and predicted phases of these elements, in the same method. Most of those were relaxed by a learned potential and then loosely by DFT, which in a few left the potential's cell as it was.", "The states at the Fermi level are averaged over about 0.1 eV.", "A label such as Ba1 counts that element's sites, in the structure's order.", "The formation energy is relative to bcc Ba, fcc Al and grey Sn.", "Our list of phases has no other structure of this formula, so none was compared.", "r²SCAN puts grey tin, the reference for Sn, about 0.1 eV per atom too far below white tin, the metal (against the real difference in Mehl et al., arXiv:2010.07168). So a metal's formation energy can be about 0.1 eV too high for each Sn atom, as our fit to measured intermetallics also finds, with a wide scatter. That changes its energy above the hull only where elemental Sn is a competing phase."], "caution": "Some of these results are doubtful; see the notes after them.", "values": {"formation_energy_eV_per_atom": -0.701, "energy_above_hull_meV_per_atom": 42, "cohesive_energy_eV_per_atom": 3.39, "band_gap_eV": 0.0, "states_at_fermi_level_per_eV_per_atom": 0.39, "unenhanced_sommerfeld_coefficient_mJ_per_K2_per_mol_of_atoms": 0.93, "density_g_per_cm3": 4.89, "volume_Å3_per_atom": 39.58, "magnetic_order": "ferromagnetic", "kind_of_order_is_decided_in_this_method": false, "net_moment_μB_per_formula_unit": 0.58, "formation_energy_with_spin_orbit_eV_per_atom": -0.703, "band_gap_with_spin_orbit_eV": 0.0, "states_at_fermi_level_with_spin_orbit_per_eV_per_atom": 0.4, "dimensions_of_bonding": 3, "is_polar": true, "nearest_neighbours_Å": {"Al–Sn": 2.87, "Sn–Sn": 2.96, "Ba–Sn": 3.63, "Ba–Al": 3.66}, "neighbours": {"Ba1": "6 Sn (4 at 3.63 and 2 at 3.75 Å), 1 Al at 3.83 Å and 8 Ba (2 at 4.19, 4 at 4.58 and 2 at 4.67 Å)", "Ba2": "5 Sn (4 at 3.65 and 1 at 3.70 Å), 2 Al at 3.70 Å and 8 Ba (2 at 4.20, 4 at 4.56 and 2 at 4.67 Å)", "Ba3": "7 Sn (4 at 3.63, 2 at 3.75 and 1 at 3.78 Å) and 8 Ba (2 at 4.19, 4 at 4.56 and 2 at 4.67 Å)", "Ba4": "4 Al at 3.66 Å, 3 Sn (2 at 3.71 and 1 at 3.73 Å) and 8 Ba (2 at 4.20, 4 at 4.58 and 2 at 4.67 Å)", "Al": "2 Sn at 2.87 Å (109° apart) and 7 Ba (4 at 3.66, 2 at 3.70 and 1 at 3.83 Å)", "Sn1 and Sn3": "2 Sn at 2.96 Å (104° apart) and 7 Ba at 3.63 to 3.75 Å", "Sn2": "2 Al at 2.87 Å (109° apart) and 7 Ba (4 at 3.65, 2 at 3.71 and 1 at 3.78 Å)"}, "lowest_mixture_of_other_formulas": [{"formula": "Ba3Al2Sn2", "space_group": "Immm", "share_of_atoms": 0.438, "formation_energy_eV_per_atom": -0.641, "structure_is_from": "the Materials Project"}, {"formula": "Ba3Sn2", "space_group": "P4_32_12", "share_of_atoms": 0.312, "formation_energy_eV_per_atom": -0.802, "structure_is_from": "the Materials Project"}, {"formula": "BaSn", "space_group": "Cmcm", "share_of_atoms": 0.25, "formation_energy_eV_per_atom": -0.846, "structure_is_from": "the Materials Project"}], "energy_above_that_mixture_meV_per_atom": 42}, "structure": {"cell": {"a": 4.671, "b": 5.317, "c": 12.749}, "sites": [["Ba", "1a", 0, 0, 0], ["Ba", "1b", 0, 0.5, 0.4981], ["Ba", "1c", 0.5, 0, 0.2725], ["Ba", "1d", 0.5, 0.5, 0.7721], ["Al", "1a", 0, 0, 0.6997], ["Sn", "1b", 0, 0.5, 0.2077], ["Sn", "1c", 0.5, 0, 0.569], ["Sn", "1d", 0.5, 0.5, 0.065]], "relaxed_in": "r²SCAN", "before_relaxation": {"source": "a calculated one from the Alexandria database", "space_group": "Pmm2", "cell": {"a": 4.698, "b": 5.304, "c": 12.829}, "sites": [["Ba", "1a", 0, 0, 0], ["Ba", "1b", 0, 0.5, 0.5001], ["Ba", "1c", 0.5, 0, 0.2746], ["Ba", "1d", 0.5, 0.5, 0.7751], ["Al", "1a", 0, 0, 0.701], ["Sn", "1b", 0, 0.5, 0.2095], ["Sn", "1c", 0.5, 0, 0.5711], ["Sn", "1d", 0.5, 0.5, 0.0661]]}}, "notes_on_the_results": {"notes": ["The magnetic order is undecided, since no order with opposed spins was tried. DFT often gives a metal weak moments that the real one lacks, so this one's may not be real."]}, "run_times": {"relaxation_and_ground_state": ["The learned potential PET-MAD, first guess at the structure, which DFT may not use (8 atoms): 22 s on 4 vCPUs (AMD EPYC).", "r²SCAN single point, 4 runs (8 atoms): from 13 s (100 k-points, light settings) to 25 s (100 k-points, spin-polarised, light settings) on 4 vCPUs (AMD EPYC), summing to 82 s.", "r²SCAN relaxation, 4 runs (8 atoms): from 14 s (120 k-points, 7 steps) to 49 s (288 k-points, spin-polarised, 6 steps) on 16 vCPUs (AMD EPYC), summing to 2.0 min.", "r²SCAN single point with band energies (8 atoms, 288 k-points, bands at 162 k-points, spin-polarised): 36 s on 16 vCPUs (AMD EPYC).", "r²SCAN single point with density of states (8 atoms, 64 k-points, 512-point k-mesh for the density of states, spin-polarised): 22 s on 16 vCPUs (AMD EPYC).", "r²SCAN+SOC single point with density of states (8 atoms, 64 k-points, 512-point k-mesh for the density of states): 57 s on 16 vCPUs (AMD EPYC).", "Together these used 70 vCPU-minutes."]}}